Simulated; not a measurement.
{"formula": "NaCuNpCl6", "space_group": "P-31c", "property": "magnetic ground state among collinear orders", "method": {"name": "r²SCAN+U+rVV10 (U = 3 eV on Cu)", "program": "dft", "known_error": "It can choose the wrong order, or give one to a crystal that really has none, and on three antiferromagnets of divalent Cu in our tests, r²SCAN with a U made the strongest coupling 1.3 to 1.9 times the measured one."}, "notes": ["The moments are spins alone, and a site's is that within a sphere whose radius is about 0.4 of its atom's shortest bond.", "The values with spin–orbit coupling rest on a further run, with no atom moved and the spins started along c. All the others leave it out. A small change in an actinide's spin doesn't show that the coupling matters little.", "A partly filled 5f shell has several states in r²SCAN, and a calculation can end in one that is up to 0.1 eV per atom above the lowest, with another gap and another ranking of the magnetic orders.", "The moments on neptunium are the spins alone, without the orbital moment, which opposes the spin and is usually as large or larger. The real moments on neptunium, and their order, may be quite different, or they may vanish.", "r²SCAN puts the filled 5f levels of neptunium too high and the empty ones too low, so the real gap may be much wider than r²SCAN's, as it was by 1.5 to 2 eV in our tests of three dioxides."], "caution": "Some of these results are doubtful; see the notes after them.", "values": {"magnetic_order": "ferromagnetic", "kind_of_order_is_decided_in_this_method": false, "net_moment_μB_per_formula_unit": 3.0, "magnetisation_T": 0.16, "site_moments_μB": {"Np": 2.88}, "with_spin_orbit": {"sizes_of_spin_moments_μB": {"Np": 2.73}, "net_spin_moment_μB_per_formula_unit": 2.87}, "without_it_on_the_same_k_points": {"sizes_of_spin_moments_μB": {"Np": 2.88}, "net_spin_moment_μB_per_formula_unit": 3.0}, "list_of_orders": [{"order": "parallel spins", "energy_meV_per_magnetic_atom": 0}, {"order": "spins opposed in none of the Np–Np pairs at 6.45 Å and half at 7.22 Å", "energy_meV_per_magnetic_atom": 0.0}, {"order": "spins opposed in none of the Np–Np pairs at 6.45 Å and all at 7.22 Å", "energy_meV_per_magnetic_atom": 0.1}, {"order": "spins opposed in 2/3 of the Np–Np pairs at 6.45 Å and 1/3 at 7.22 Å", "energy_meV_per_magnetic_atom": 0.3}]}, "structure": {"cell": {"a": 6.452, "c": 12.373}, "sites": [["Na", "2b", 0, 0, 0], ["Cu", "2c", "1/3", "2/3", 0.25], ["Np", "2d", "2/3", "1/3", 0.25], ["Cl", "12i", 0.0091, 0.3531, 0.1295]], "relaxed_in": "r²SCAN+U+rVV10 (U = 3 eV on Cu)", "starting_structure": "a calculated one from the Alexandria database"}, "ground_state": {"method": "r²SCAN+U+rVV10", "program": "dft", "energy_above_hull_meV_per_atom": 16}, "notes_on_the_results": {"notes": ["By their coarse meshes of k-points, the list's energies can be several meV off.", "The lowest orders that were compared lie within 1 meV per magnetic atom of each other, so in this method the crystal would order only below about 10 K, if at all, unless other pairs of spins couple more strongly.", "The magnetic order is undecided, since the lowest states are too close to rank with confidence. One of them has opposed spins and no net moment, and the values are for another.", "This is the lowest state found from seven collinear starts. The list's distances and energies, per Np, are from rougher runs with fewer k-points, on the structure relaxed from parallel spins. In the rougher runs, an opposed order at +0.3 meV per Np has a gap in r²SCAN+U+rVV10 that is 0.06 eV wider than parallel spins'. The list leaves out further states, from +0.3 up."]}}